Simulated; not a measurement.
{"formula": "Co3Ni3Cu", "space_group": "P6_3/m", "property": "orbital make-up of the electronic states", "method": {"name": "r²SCAN, with Löwdin's projections of the states", "program": "our DFT code", "known_error": "In our tests on 61 crystals, our DFT code and VASP agreed within 0.05 eV on a centre and 1 point on a share nine times in ten, but another choice of orbitals often changes a share by 10 to 60% of itself, and typically moves a centre by 0.1 eV, or by 0.3 for an early metal's d and 0.7 for a metal's p."}, "notes": ["Our DFT code projects the states on free atoms' orbitals, made orthogonal by Löwdin's method, and our own script averages over energy, so counts and shares are approximate.", "A shell's centre is the mean energy of the middle 80% of its filled states, over all its element's atoms, and its marks are the means around their 10% and 90% points. Its count includes its share of the bonds, so a formally empty shell has one too.", "Energies are from the Fermi level, and states are counted down to −12 eV. A shell may have gaps between its marks, so its centre is a mean and needn't be a level. Weight in a distant band can pull a mark far out, and the centre too.", "Densities of states are of both spins, and are converged to about 5%, except beside narrow peaks and in dips. Those at the Fermi level are averaged over about 0.1 eV, so beside a steep edge they take in its tail.", "The rest of the states lies in shells that aren't named, such as most elements' outer s, or in no orbital, as between the atoms. Most metals' empty p shells aren't projected on, so their neighbours' counts and shares take in part of that weight.", "The remaining notes are on the crystal's structure and ground state.", "r²SCAN puts the magnetic metals Cr, Fe and Co too low in energy beside many of their compounds, so one that has been made can seem unstable, most of all where that element is among its competing phases.", "r²SCAN can give a metal moments that are too large, or that the real one lacks, and can choose the wrong order."], "structure": {"cell": {"a": 6.566, "c": 4.031}, "sites": [["Co", "6h", 0.4792, 0.0966, 0.25], ["Ni", "6h", 0.0488, 0.8129, 0.25], ["Cu", "2c", "1/3", "2/3", 0.25]], "relaxed_in": "r²SCAN", "starting_structure": "a calculated one from the Alexandria database"}, "values": {"filled_shells": {"Co 3d": {"electrons_per_atom": 7.7, "centre_eV": -3.0, "lower_mark_eV": -5.1, "upper_mark_eV": -1.0}, "Ni 3d": {"electrons_per_atom": 8.8, "centre_eV": -2.42, "lower_mark_eV": -4.4, "upper_mark_eV": -0.9}, "Cu 3d": {"electrons_per_atom": 9.7, "centre_eV": -3.56, "lower_mark_eV": -5.1, "upper_mark_eV": -1.8}}, "states_at_the_fermi_level_per_eV_per_atom": 0.91, "mean_states_per_eV_per_atom_in_ranges_from_the_fermi_level": {"−1.5 to 0 eV": 1.19, "−0.3 to 0 eV": 0.77, "0 to 0.3 eV": 1.07, "0 to 1.5 eV": 0.9}, "shares_at_the_fermi_level_percent": {"Ni 3d": 43, "Co 3d": 42, "Cu 3d": 3, "the rest": 12}, "states_at_the_fermi_level_per_eV_per_atom_of_its_element": {"Co 3d": 0.89, "Ni 3d": 0.9, "Cu 3d": 0.21}}, "ground_state": {"method": "r²SCAN", "program": "our DFT code", "energy_above_hull_meV_per_atom": 84, "magnetic_order": "ferromagnetic"}, "notes_on_the_results": {"notes": ["Within 1.5 eV of the Fermi level the density of states, per eV and atom and averaged over about 0.1 eV, is highest (3.08) at the lower end of that range. Within 1.5 eV of the Fermi level it is lowest (0.33) at the upper end of that range."]}, "run_times": {"this_property": ["Our DFT code, r²SCAN single point with density of states (14 atoms, 324 k-points, 2,304-point k-mesh for the density of states, spin-polarised): 2.1 min on 16 vCPUs (Intel Xeon)."]}}